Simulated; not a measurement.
{"formula": "W5Mo4", "space_group": "C2/m", "property": "Bader charges", "method": {"name": "r²SCAN, with Bader's analysis of the density", "program": "our DFT code", "known_error": "In our tests on over 100 crystals, our DFT code's and VASP's mean charges of an element differed by 0.01 e in the median, and by about 0.3 e at most, in perchlorates, where our DFT code's match a calculation with all the electrons."}, "notes": ["A Bader charge is not an oxidation state: in a salt it's usually smaller, and in an alloy it also counts how the atoms share the space.", "Our own script averages the atoms' charges, and gives any maximum of the density on a bond between two like atoms of a non-metal or metalloid to those atoms.", "Electrons between the atoms, as in an electride, count as an atom's unless the density has a maximum there.", "The values leave out spin–orbit coupling."], "structure": {"cell": {"a": 10, "b": 3.159, "c": 9.485, "beta": 108.45}, "sites": [["W", "2a", 0, 0, 0], ["W", "4i", 0.3332, 0, 0.1114], ["W", "4i", 0.3334, 0, 0.4443], ["Mo", "4i", 0.0001, 0, 0.6665], ["Mo", "4i", 0.3335, 0, 0.7776]], "relaxed_in": "r²SCAN", "starting_structure": "a calculated one from the Alexandria database"}, "values": {"mean_charges_e": {"W": -0.07, "Mo": 0.09}, "mean_basin_volumes_Å3": {"W": 16.4, "Mo": 15.0}}, "ground_state": {"method": "r²SCAN", "program": "our DFT code", "energy_above_hull_meV_per_atom": 5, "magnetic_order": "none"}, "run_times": {"this_property": ["Our DFT code, r²SCAN single point with Bader charges (9 atoms, 735 k-points): 25 s on 16 vCPUs (AMD EPYC)."]}}